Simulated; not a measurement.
{"formula": "BaAu2Zn2", "space_group": "I4/mmm", "property": "Bader charges", "method": {"name": "r²SCAN, with Bader's analysis of the density", "program": "our DFT code", "known_error": "In our tests on over 100 crystals, our DFT code's and VASP's mean charges of an element differed by 0.01 e in the median, and by about 0.3 e at most, in perchlorates, where our DFT code's match a calculation with all the electrons."}, "notes": ["A Bader charge is not an oxidation state: in a salt it's usually smaller, and in an alloy it also counts how the atoms share the space.", "Our own script averages the atoms' charges, and gives any maximum of the density on a bond between two like atoms of a non-metal or metalloid to those atoms.", "Electrons between the atoms, as in an electride, count as an atom's unless the density has a maximum there.", "The values leave out spin–orbit coupling."], "structure": {"cell": {"a": 4.463, "c": 11.475}, "sites": [["Ba", "2a", 0, 0, 0], ["Au", "4e", 0, 0, 0.3723], ["Zn", "4d", 0, 0.5, 0.25]], "relaxed_in": "r²SCAN", "starting_structure": "a calculated one from the Open Quantum Materials Database"}, "values": {"mean_charges_e": {"Ba": 1.34, "Au": -0.98, "Zn": 0.31}, "mean_basin_volumes_Å3": {"Ba": 26.1, "Au": 27.9, "Zn": 16.2}}, "ground_state": {"method": "r²SCAN", "program": "our DFT code", "energy_above_hull_meV_per_atom": 13, "magnetic_order": "none"}, "run_times": {"this_property": ["Our DFT code, r²SCAN single point with Bader charges (5 atoms, 864 k-points): 19 s on 4 vCPUs (AMD EPYC)."]}}